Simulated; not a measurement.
{"formula": "Cr2MnZnN", "space_group": "Amm2", "property": "Bader charges", "method": {"name": "r²SCAN, with Bader's analysis of the density", "program": "our DFT code", "known_error": "In our tests on over 100 crystals, our DFT code's and VASP's mean charges of an element differed by 0.01 e in the median, and by about 0.3 e at most, in perchlorates, where our DFT code's match a calculation with all the electrons."}, "notes": ["A Bader charge is not an oxidation state: in a salt it's usually smaller, and in an alloy it also counts how the atoms share the space.", "Our own script averages the atoms' charges, and gives any maximum of the density on a bond between two like atoms of a non-metal or metalloid to those atoms.", "Electrons between the atoms, as in an electride, count as an atom's unless the density has a maximum there.", "The remaining notes are on the crystal's structure and ground state.", "r²SCAN can give a metal moments that are too large, or that the real one lacks, and can choose the wrong order.", "r²SCAN's large moments on Cr made several metals' volumes over 5% too large in our tests.", "r²SCAN puts the magnetic metals Cr, Fe and Co too low in energy beside many of their compounds, so this crystal's energy above the hull may be too high."], "caution": "The crystal's structure or ground state is in some doubt; see the notes after the results.", "values": {"mean_charges_e": {"Cr": 0.8, "Mn": 0.72, "Zn": -0.6, "N": -1.72}, "mean_basin_volumes_Å3": {"Cr": 11.8, "Mn": 11.8, "Zn": 17.4, "N": 9.8}}, "structure": {"cell": {"a": 3.957, "b": 5.778, "c": 5.484}, "sites": [["Cr", "4d", 0, 0.2482, 0], ["Mn", "2b", 0.5, 0, 0.2237], ["Zn", "2b", 0.5, 0, 0.735], ["N", "2a", 0, 0, 0.2525]], "relaxed_in": "r²SCAN", "starting_structure": "a calculated one from the Alexandria database"}, "ground_state": {"method": "r²SCAN", "program": "our DFT code", "energy_above_hull_meV_per_atom": 48, "magnetic_order": "antiferromagnetic"}, "notes_on_the_results": {"notes": ["The remaining notes are on the crystal's structure and ground state.", "The crystal's relaxation began in space group P4/mmm with 5 atoms in the primitive cell, and didn't keep that symmetry.", "The ground state's bands, in r²SCAN, touch or overlap only slightly, and that functional can close a real gap."]}, "run_times": {"this_property": ["Our DFT code, r²SCAN single point with Bader charges (10 atoms, 768 k-points, spin-polarised): 51 s on 16 vCPUs (AMD EPYC)."]}}